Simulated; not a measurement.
{"conductor": "Mo (bcc)", "boundary": "Σ5 (310)[001] symmetric tilt boundary", "disorientation_deg": 36.9, "guest": "O", "series": ["The resistance that guests add to the Σ5 (310)[001] symmetric tilt boundary of Mo (bcc)", "The resistance that O adds to conductors' grain boundaries"], "method": "Landauer transmission at zero bias between two semi-infinite perfect crystals, from plane-wave PAW DFT in our DFT code, in r²SCAN, PBEsol and LAK (the meta-GGA of Lebeda, Aschebrock and Kümmel), all on one structure. The junction's potential comes from a slab of 50 atoms, with about 15 Å or more of each crystal, k-points that span 38 Å or more, a Gaussian smearing of 0.1 eV and no search for lower electronic states. The program then solved that slab again with Fermi–Dirac occupations at 300 K, on k-points that it chose for an error of 1% in the resistance (512 inequivalent ones in r²SCAN, where the table of runs counts the first run's). Each crystal's potential comes from a bulk run of its own. The plane waves fade out smoothly around 540 eV in r²SCAN, 510 eV in PBEsol and 570 eV in LAK. The conductance per area, G, is averaged over the electrons' energies at 300 K, with the atoms at rest, and is summed over 1,624 inequivalent k-points in r²SCAN, which the program refined. With G₁ and G₂ the perfect crystals' ballistic conductances, the specific resistance is 1/G − (1/G₁ + 1/G₂)/2, a formula that takes the arriving electrons' directions to be randomised. 1 fΩ m² is 10⁻¹⁵ Ω m². Those sizes and methods are of the cell with 6.37 guests per nm². The clean boundary has the same cutoffs, in its own repeat.", "structure_found_by": "The clean boundary is flat, ordered and at 0 K. 1,734 trials on interatomic potentials, ranked by the learned potential PET-MAD, proposed its forms. r²SCAN relaxed the best in a periodic bicrystal, whose boundaries are about 13 Å apart, and this is the lowest that ended soundly, or the simplest that ties with it. It was then set between two perfect crystals at r²SCAN's lattice, which were held at the offset of that bicrystal's grains, and r²SCAN relaxed the 19 Å between them again, in a slab with about 7 Å or more of each. At 1.27 guests per nm², a learned potential proposed the guest's sites, r²SCAN relaxed 20 of them, and the lowest sound one was taken. Each denser cell starts from that site in a smaller repeat, with no new search, so it needn't be the lowest form at its coverage, and whether it would form wasn't calculated. Every cell was relaxed as a bicrystal with guests at one of its two boundaries, whose grains could part and slide, and then between perfect crystals as the clean one was. The guests are an ordered array, and not a random one. The dilute guest had no moment over 0.1 μB, so no cell has spin.", "tests": "On 15 ordered grain boundaries in 11 conductors, 25 Å of each crystal in the slab changed the resistance by at most 0.5%. Relaxing a region about 10 Å thicker around each of those boundaries changed its resistance by at most 2%. As a second code, SIESTA with TBtrans repeated 200 of our smaller ordered boundaries in PBEsol, on the same structures and by the same formula. Of those, 95 had a guest, and 183 were drawn at random. It gave no result on 2 more. Our DFT code's whole resistance differed from SIESTA's by a median 1.3%, and by at most 20%. In seven null tests, in which the guest was the host's own atom in a shaken supercell, the resistance came within 1.5% of the clean boundary's, and our margin for a real change is twice that. Without the refined run, what the guests add in the main method moved by a median 0.2% of the clean boundary's resistance, and by at most 3%, in 51 cells of 19 cases. A null test at copper's coherent twin was then 3.6% off, so without that run the margin is 7% at a boundary that reflects under a tenth.", "lab_check": "We found no usable measurement of what a known amount of an impurity adds to a boundary's resistance. On elemental metals' clean boundaries this method missed its lab check, as in earlier studies, since real polycrystals resisted up to several times as much.", "the_dilute_site": {"about": "In r²SCAN, PBEsol and RPBE, on r²SCAN's structures, scaled to each method's lattice, at a fixed length and at 0 K. A negative energy favours the boundary over the guest's lowest site in the bulk. In 20 tests, twice the area moved such an energy by about 0.04 eV on average (3 to 6% of the mean size), and by 0.2 eV at most. The lab check above isn't of these energies.", "sort": "an added atom", "distance_from_the_boundary's_plane_A": 0.0, "segregation_energy_eV": {"r²SCAN": -2.18, "PBEsol": -2.15, "RPBE": -1.96}}, "by_coverage": [{"guests_per_nm2": 1.27, "guests'_spacing_along_their_rows_and_between_those_A": [9.3, 8.4], "doubts": ["Some of these results are doubtful; see the notes after them."], "results": {"r²SCAN": {"specific_resistance_fOhm_m2": 0.78, "conductance_per_fOhm_m2": 0.6269, "perfect_crystal's_ballistic_conductance_per_fOhm_m2": 1.23, "percent_of_channels_reflected": 48.9, "program's_estimate_of_the_k_sum's_error_in_the_conductance_percent": 0.8}, "PBEsol": {"specific_resistance_fOhm_m2": 0.75, "conductance_per_fOhm_m2": 0.6494, "perfect_crystal's_ballistic_conductance_per_fOhm_m2": 1.27, "percent_of_channels_reflected": 48.7, "program's_estimate_of_the_k_sum's_error_in_the_conductance_percent": 0.8}, "LAK": {"specific_resistance_fOhm_m2": 0.816, "conductance_per_fOhm_m2": 0.602, "perfect_crystal's_ballistic_conductance_per_fOhm_m2": 1.18, "percent_of_channels_reflected": 49.1, "program's_estimate_of_the_k_sum's_error_in_the_conductance_percent": 0.7}}, "clean_boundary's_specific_resistance_fOhm_m2": {"r²SCAN": 0.666, "PBEsol": 0.636, "LAK": 0.703}, "added_resistance_fOhm_m2": {"r²SCAN": 0.114, "PBEsol": 0.113, "LAK": 0.113}, "added_as_percent_of_the_clean": {"r²SCAN": 17, "PBEsol": 18, "LAK": 16}, "agreement": "All 3 methods with a value have it raise the resistance, by 16% to 18%.", "in_r²SCAN": {"guest's_neighbours_within_1.25_times_its_shortest_bonds_A": {"Mo": [2.12, 2.12, 2.23, 2.23, 2.35, 2.35]}, "widening_over_the_clean_boundary_A": 0.04, "grains'_slide_from_the_start_A": 0.0, "largest_change_in_a_distance_under_3.5_A_from_the_start_A": 0.01, "guest's_Bader_charge_e": -1.26}, "notes_on_the_results": {"doubts": ["In r²SCAN and PBEsol and LAK this cell or the clean one lacks the second, refined self-consistent run, so their difference is less sure."]}}, {"guests_per_nm2": 3.19, "guests'_spacing_along_their_rows_and_between_those_A": [5.2, 6.0], "doubts": ["Some of these results are doubtful; see the notes after them."], "results": {"r²SCAN": {"specific_resistance_fOhm_m2": 1.01, "conductance_per_fOhm_m2": 0.5473, "perfect_crystal's_ballistic_conductance_per_fOhm_m2": 1.23, "percent_of_channels_reflected": 55.5, "program's_estimate_of_the_k_sum's_error_in_the_conductance_percent": 0.8}, "PBEsol": {"specific_resistance_fOhm_m2": 0.981, "conductance_per_fOhm_m2": 0.5648, "perfect_crystal's_ballistic_conductance_per_fOhm_m2": 1.27, "percent_of_channels_reflected": 55.4, "program's_estimate_of_the_k_sum's_error_in_the_conductance_percent": 0.8}, "LAK": {"specific_resistance_fOhm_m2": 1.05, "conductance_per_fOhm_m2": 0.5277, "perfect_crystal's_ballistic_conductance_per_fOhm_m2": 1.18, "percent_of_channels_reflected": 55.4, "program's_estimate_of_the_k_sum's_error_in_the_conductance_percent": 0.8}}, "clean_boundary's_specific_resistance_fOhm_m2": {"r²SCAN": 0.666, "PBEsol": 0.636, "LAK": 0.703}, "added_resistance_fOhm_m2": {"r²SCAN": 0.347, "PBEsol": 0.345, "LAK": 0.347}, "added_as_percent_of_the_clean": {"r²SCAN": 52, "PBEsol": 54, "LAK": 49}, "agreement": "All 3 methods with a value have it raise the resistance, by 49% to 54%.", "in_r²SCAN": {"guest's_neighbours_within_1.25_times_its_shortest_bonds_A": {"Mo": [2.1, 2.12, 2.21, 2.25, 2.27, 2.37]}, "widening_over_the_clean_boundary_A": 0.09, "grains'_slide_from_the_start_A": 0.1, "largest_change_in_a_distance_under_3.5_A_from_the_start_A": 0.28, "guest's_Bader_charge_e": -1.25}, "notes_on_the_results": {"doubts": ["In r²SCAN: the program didn't reach its target for the k-points."]}}, {"guests_per_nm2": 6.37, "guests'_spacing_along_their_rows_and_between_those_A": [3.2, 5.0], "results": {"r²SCAN": {"specific_resistance_fOhm_m2": 1.0, "conductance_per_fOhm_m2": 0.55, "perfect_crystal's_ballistic_conductance_per_fOhm_m2": 1.23, "percent_of_channels_reflected": 55.2, "program's_estimate_of_the_k_sum's_error_in_the_conductance_percent": 0.7}, "PBEsol": {"specific_resistance_fOhm_m2": 0.939, "conductance_per_fOhm_m2": 0.5783, "perfect_crystal's_ballistic_conductance_per_fOhm_m2": 1.26, "percent_of_channels_reflected": 54.3, "program's_estimate_of_the_k_sum's_error_in_the_conductance_percent": 0.7}, "LAK": {"specific_resistance_fOhm_m2": 1.07, "conductance_per_fOhm_m2": 0.5237, "perfect_crystal's_ballistic_conductance_per_fOhm_m2": 1.19, "percent_of_channels_reflected": 55.8, "program's_estimate_of_the_k_sum's_error_in_the_conductance_percent": 0.7}}, "clean_boundary's_specific_resistance_fOhm_m2": {"r²SCAN": 0.666, "PBEsol": 0.636, "LAK": 0.703}, "added_resistance_fOhm_m2": {"r²SCAN": 0.338, "PBEsol": 0.302, "LAK": 0.363}, "added_as_percent_of_the_clean": {"r²SCAN": 51, "PBEsol": 48, "LAK": 52}, "agreement": "All 3 methods with a value have it raise the resistance, by 48% to 52%.", "in_r²SCAN": {"guest's_neighbours_within_1.25_times_its_shortest_bonds_A": {"Mo": [2.13, 2.14, 2.26, 2.27, 2.36, 2.41]}, "widening_over_the_clean_boundary_A": 0.16, "grains'_slide_from_the_start_A": 0.06, "largest_change_in_a_distance_under_3.5_A_from_the_start_A": 0.19, "guest's_Bader_charge_e": -1.26}}], "the_boundary": {"about": "In r²SCAN, for the clean boundary in the periodic bicrystal. A bond joins atoms within 3.8 Å. An atom is disturbed if its neighbours lie, as a root mean square, over a tenth of the shortest bond from their places in either grain.", "lattice_constants_A": [3.151, 3.151, 3.151], "energy_J_m2": 1.835, "excess_volume_A3_per_A2": 0.24, "repeat's_area_A2": 15.7, "the_boundary's_plane_is": "no mirror or glide plane", "disturbed_atoms_per_nm2": 31.9, "net_bonds_missing_per_nm2": 12.7, "shortest_distances_A": {"bicrystal": {"Mo–Mo": 2.53}, "bulk": {"Mo–Mo": 2.73}}}, "structure_at_6.37_guests_per_nm2": {"guest's_place_among_the_atoms_between_counted_from_0": 9, "repeat_in_the_plane_A": [[3.1508, 0.0, 0.0], [1.5754, 4.9818, 0.0]], "lower_crystal": {"fills_the_heights_below_A": 3.612, "vectors_A": [[3.1508, 0.0, 0.0], [-1.5754, 4.9818, 0.0], [-1.5754, 1.9927, 0.9964]], "atoms_A": [["Mo", 2.814, 1.502, 6.103]]}, "atoms_between_A": [["Mo", 1.236, 2.499, 4.109], ["Mo", 2.814, 4.489, 5.112], ["Mo", 2.814, 1.503, 6.102], ["Mo", 1.235, 3.506, 7.109], ["Mo", 1.232, 0.511, 8.09], ["Mo", 2.819, 2.483, 9.085], ["Mo", 4.383, 4.499, 10.127], ["Mo", 1.266, 1.469, 11.07], ["Mo", 2.689, 3.537, 11.996], ["O", 1.548, 1.914, 13.272], ["Mo", 3.118, 0.477, 13.278], ["Mo", 3.526, 3.554, 14.584], ["Mo", 1.811, 1.489, 15.489], ["Mo", 1.843, 4.519, 16.44], ["Mo", 3.408, 2.501, 17.482], ["Mo", 1.843, 0.53, 18.475], ["Mo", 1.841, 3.525, 19.457], ["Mo", 3.412, 1.521, 20.463], ["Mo", 3.413, 4.507, 21.453], ["Mo", 1.839, 2.517, 22.457]], "upper_crystal": {"fills_the_heights_above_A": 22.954, "vectors_A": [[-3.1508, 0.0, 0.0], [1.5754, -4.9818, 0.0], [1.5754, -1.9927, 0.9964]], "atoms_A": [["Mo", 1.837, 3.512, 19.466]]}}, "run_times": ["r²SCAN relaxation between two leads, in our DFT code, 2 runs (33 to 34 atoms): 31 to 97 s each on 16 vCPUs (AMD EPYC).", "r²SCAN relaxation of a bicrystal and its third vector, in our DFT code, 2 runs (130 to 131 atoms): 14 s each on one H200.", "r²SCAN relaxation between two leads, in our DFT code, 2 runs (67 to 166 atoms): 15 to 31 s each on one H200.", "transmission in our DFT code, with no result as it passed its time limit, 3 runs: 7,204 s each on one H200.", "r²SCAN transmission in our DFT code, in which at least one calculation stopped for want of memory (246 atoms): 1,001 s on 32 vCPUs (AMD EPYC).", "r²SCAN transmission in our DFT code, 2 runs (99 to 246 atoms): 236 to 321 s each on one H200.", "PBEsol transmission in our DFT code, in which at least one calculation stopped for want of memory (246 atoms): 1,204 s on 32 vCPUs (Intel Xeon).", "PBEsol transmission in our DFT code, 3 runs (49 to 246 atoms): 148 to 445 s each on one H200.", "LAK transmission in our DFT code, in which at least one calculation stopped for want of memory (246 atoms): 945 s on 32 vCPUs (AMD EPYC).", "LAK transmission in our DFT code, 3 runs (49 to 246 atoms): 188 to 1,414 s each on one H200.", "r²SCAN transmission in our DFT code (49 atoms): 170 s on one H100.", "r²SCAN relaxation of a bicrystal and its third vector, in our DFT code, 4 runs (26 to 53 atoms): 35 to 117 s each on 16 vCPUs (AMD EPYC).", "r²SCAN transmission in our DFT code (50 atoms): 10,556 s on 32 vCPUs (AMD EPYC).", "PBEsol transmission in our DFT code (50 atoms): 11,414 s on 32 vCPUs (AMD EPYC).", "LAK transmission in our DFT code (50 atoms): 20,962 s on 32 vCPUs (AMD EPYC)."]}